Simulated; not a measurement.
{"formula": "C12H16N2O4", "space_group": "P-1", "property": "Bader charges", "method": {"name": "r²SCAN+rVV10, with Bader's analysis of the density", "program": "our DFT code", "known_error": "In our tests on over 100 crystals, our DFT code's and VASP's mean charges of an element differed by 0.01 e in the median, and by about 0.3 e at most, in perchlorates, where our DFT code's match a calculation with all the electrons."}, "notes": ["Sites are numbered by element in the order of the structure's list, and are given only where an element's atoms differ by 0.05 e or more.", "A Bader charge is not an oxidation state: in a salt it's usually smaller, and in an alloy it also counts how the atoms share the space.", "Our own script averages the atoms' charges, and gives any maximum of the density on a bond between two like atoms of a non-metal or metalloid to those atoms."], "caution": "The crystal's structure or ground state is in some doubt; see the notes after the results.", "structure": {"cell": {"a": 4.344, "b": 11.939, "c": 12.77, "alpha": 62.64, "beta": 79.52, "gamma": 83.4}, "sites": [["C", "2i", 0.0382, 0.2869, 0.1244], ["C", "2i", 0.0595, 0.5619, 0.6031], ["C", "2i", 0.1421, 0.5414, 0.2991], ["C", "2i", 0.1485, 0.8258, 0.8503], ["C", "2i", 0.189, 1.0002, 0.3399], ["C", "2i", 0.1998, 0.9853, 0.2349], ["C", "2i", 0.1833, 0.6075, 0.8686], ["C", "2i", 0.2838, 0.2602, 0.4779], ["C", "2i", 0.3497, 0.9196, 0.4302], ["C", "2i", 0.3888, 0.88, 0.2307], ["C", "2i", 0.4436, 0.1996, 0.677], ["C", "2i", 0.46, 0.1814, 0.5768], ["H", "2i", 0.0028, 0.6051, 0.23], ["H", "2i", 0.0533, 0.0506, 0.0763], ["H", "2i", 0.0558, 0.0793, 0.3467], ["H", "2i", 0.0546, 0.5291, 0.8784], ["H", "2i", 0.1806, 0.3182, 0.0366], ["H", "2i", 0.1506, 0.6188, 0.6364], ["H", "2i", 0.1987, 0.2587, 0.1896], ["H", "2i", 0.2336, 0.5965, 0.3344], ["H", "2i", 0.2525, 0.524, 0.5597], ["H", "2i", 0.2999, 0.8551, 0.7642], ["H", "2i", 0.3376, 0.5025, 0.2576], ["H", "2i", 0.3006, 0.7993, 0.9179], ["H", "2i", 0.2997, 0.2754, 0.6863], ["H", "2i", 0.3365, 0.6426, 0.7829], ["H", "2i", 0.333, 0.5706, 0.9384], ["H", "2i", 0.3353, 0.933, 0.5091], ["O", "2i", 0.1174, 0.3556, 0.4921], ["O", "2i", 0.2468, 0.913, 0.0536], ["O", "2i", 0.2873, 0.2409, 0.3919], ["O", "2i", 0.3991, 0.2326, 0.8725], ["N", "2i", 0.0417, 0.0665, 0.1481], ["N", "2i", 0.4152, 0.8516, 0.1323]], "relaxed_in": "r²SCAN+rVV10", "starting_structure": "a measured one from the Crystallography Open Database"}, "values": {"mean_charges_e": {"C": 0.27, "H": 0.07, "O": -0.86, "N": -0.5}, "charges_of_unlike_sites_e": {"C1": 0.03, "C2": 0.43, "C3": -0.02, "C4": 0.36, "C5": -0.01, "C6": 0.6, "C7": -0.02, "C8": 1.61, "C9": -0.02, "C10": 0.3, "C11": 0.0, "C12": 0.01, "H1": 0.05, "H2": 0.51, "H3": 0.08, "H4": 0.01, "H5": 0.02, "H6": 0.06, "H7": 0.02, "H8": 0.02, "H9": 0.04, "H10": 0.03, "H11": 0.03, "H12": 0.06, "H13": 0.12, "H14": 0.02, "H15": 0.0, "H16": 0.08, "O1": -1.15, "O2": -0.54, "O3": -1.24, "O4": -0.51, "N1": -1.29, "N2": 0.29}, "mean_basin_volumes_Å3": {"C": 8.8, "H": 6.0, "O": 15.5, "N": 10.1}}, "ground_state": {"method": "r²SCAN+rVV10", "program": "our DFT code", "energy_above_hull_meV_per_atom": 249, "magnetic_order": "none"}, "notes_on_the_results": {"notes": ["The remaining notes are on the crystal's structure and ground state.", "Its volume ends 5% smaller than in the measured structure from which it began. The calculation leaves out thermal and zero-point expansion.", "In our tests on crystals of molecules, so narrow a gap in r²SCAN+rVV10 was typically 25 to 40% narrower than HSE06's, which may itself be too narrow."]}, "run_times": {"this_property": ["Our DFT code, r²SCAN+rVV10 single point with Bader charges (68 atoms, 81 k-points): 47 s on 16 vCPUs (AMD EPYC)."]}}